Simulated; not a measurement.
{"formula": "YCoAl", "space_group": "Pnma", "property": "magnetic moments under pressure", "method": {"name": "r²SCAN, from cells of slightly less and more volume with the shape and atoms relaxed, at 0 K", "program": "dft", "known_error": "In our tests of r²SCAN on three strongly magnetic metals, the net moment's fall with pressure was within 12% of the measured one in two of them, but three times too small in YFe₂, and in 29 crystals whose d ln m/d ln V was 1 or more, another meta-GGA found no magnetic order in half, and typically differed by a factor of two in the rest."}, "notes": ["The remaining notes are on the crystal's structure and ground state.", "r²SCAN puts the magnetic metals Cr, Fe and Co too low in energy beside many of their compounds, so one that has been made can seem unstable, most of all where that element is among its competing phases."], "caution": "The crystal's structure or ground state is in some doubt; see the notes after the results.", "structure": {"cell": {"a": 6.736, "b": 4.056, "c": 7.885}, "sites": [["Y", "4c", 0.0311, 0.25, 0.1766], ["Co", "4c", 0.2719, 0.25, 0.8698], ["Al", "4c", 0.1362, 0.25, 0.5533]], "relaxed_in": "r²SCAN", "starting_structure": "a calculated one from the Open Quantum Materials Database"}, "values": {"log_moment_slope_with_log_volume": 4.93, "hydrostatic_bulk_modulus_GPa": 82.6}, "ground_state": {"method": "r²SCAN", "program": "dft", "energy_above_hull_meV_per_atom": 37, "magnetic_order": "antiferromagnetic"}, "notes_on_the_results": {"notes": ["With 2% less and more volume (steps of 0.02 in ln V), and the shape and atoms relaxed, in the same magnetic order, the pressure changes by +1.72 and −1.58 GPa, which is a bulk modulus of 82.6 GPa. Each 1% of volume changes a by 0.33%, b by 0.33% and c by 0.34%.", "The integral of the spin density's size, which is 0.49 μB per atom, changes by −10.42% when squeezed and by +9.29% when stretched, so d ln m/d ln V is 4.93.", "The remaining notes are on the crystal's structure and ground state.", "Another structure of this formula, one built by analogy with a form of YCoGa, in space group Pnma too but with its atoms arranged differently, lies 32 meV per atom below the crystal.", "Only some starts reach its moments, and DFT often gives such a metal moments that the real one lacks, so this one's may not be real.", "In its magnetic order, a distortion shifts atoms by up to 0.01 Å, which is averaged out in the structure that is given."]}, "run_times": {"this_property": ["r²SCAN relaxation in a fixed cell, 7 runs (24 atoms, 192 k-points, spin-polarised): from 52 s (1 step) to 1.7 min (3 steps) on 16 vCPUs (AMD EPYC), summing to 8.8 min."]}}